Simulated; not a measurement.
{"property": "formation energy and charge levels of a defect in a 2D semiconductor or insulator", "host": "monolayer MoSe₂ (2H)", "formula": "MoSe2", "defect": "Rh on a site of Mo", "symbol": "Rh_Mo", "series": ["Atoms on a site of Mo, in monolayer MoSe₂, with what is put in changing", "Monolayers with Rh on the site of a cation, with the host changing"], "method": "Plane-wave PAW DFT in our DFT code, on a free-standing monolayer that repeats only in its plane, with no symmetry and no vibrations. r²SCAN+rVV10 made 90 rough relaxations in a cell of 48 sites at one k-point, from different sites, remade bonds, random moves and net spins, and from the lowest neutral shapes among 120 relaxations in the learned potential PET-MAD and in another. r²SCAN+rVV10 relaxed the lowest few at each charge in the main cell of 108 sites at Γ, and HSE06, which has no dispersion here, relaxed the lowest few of those, and each charge's shape at the next. r²SCAN+rVV10 also tried HSE06's lowest. rev-vdW-DF2 relaxed only r²SCAN+rVV10's lowest, or failing that HSE06's. Each of these three functionals has its own lattice, which is held. Forces were brought under 0.025 eV/Å. The charges from −2 to +2 were tried. The screened hybrid is a single point on HSE06's structure. It is r²SCAN with a share of exact exchange that follows the sheet's calculated screening, from 6% at short range to 100% at long range. Spin–orbit coupling is only in the values that name it, which are single points with any moment along the normal. Each listed charge's lowest state in the main cell was tested by our DFT code's search for lower electronic states. A charged cell is corrected to a lone defect by our own form of the dielectric-slab correction (after Komsa and others, Phys. Rev. X 4, 031044), with r²SCAN+rVV10's static polarisabilities and the far atoms' potentials.", "lab_check_and_known_error": "This kind missed its lab check for levels, sites and ionisation energies, and passed it for the type of doping. The levels were measured by tunnelling in Mo and W dichalcogenides on substrates, while these sheets are free, and are themselves uncertain by 0.1 to 0.35 eV. With spin–orbit shifts added, HSE06's one-electron levels missed 21 measured depths by 0.30 eV on average (14% of the gap, against a mark of 10%), mostly by being shallower, and ordered 87% of clearly different pairs rightly. Its charge transition levels missed 12 by 0.29 eV (15%), the screened hybrid's by 0.27 (14%), and both ordered only 55% rightly. HSE06 had the measured type of doping in 24 of 26 cases, and the site, shape or spin in 10 of 14, some of them measured on thicker crystals, and two hosts' ionisation energies missed by 3% on average. Before doubtful measurements were set aside those were 25 of 29, 10 of 15 and, for three hosts, 6%. No formation energy was checked against a measurement. In r²SCAN+rVV10, and mostly in Mo and W dichalcogenides, a cell about twice as large moved formation energies and levels by 0.02 eV on average (under 1% of the mean energy or gap), though a shallow carrier's can move by 0.2. In that functional VASP repeated 49 formation energies to 0.02 eV on average (0.7% of their mean size), and 99 levels to under 0.01 eV (0.3% of the gap). In 59 cases from across this kind, a search with three times the starts found an HSE06 state that was over 0.1 eV lower (4% of a typical gap) at 10 of 195 charges, by up to 0.85 eV, though at none in a Mo or W dichalcogenide.", "definitions": "A defect counts as named while its guests stay near their sites and no other atom leaves its own by most of a bond. Other defects of the same atoms, such as swaps, weren't searched in full. Charge transition levels are thermodynamic, between the lowest shapes and spins found at each charge, and include the weakly screened energy of charging a sheet in vacuum. Of the band gaps, only the screened hybrid's and G₀W₀'s have that energy too, so a level just beyond another method's edge (a negative depth) can be inside a free sheet's gap. The screened hybrid's depths can be a few tenths of an eV too large, as its gap is mostly wider than G₀W₀'s and lacks spin–orbit coupling. A substrate or a dielectric would narrow the gap, and make donors and acceptors shallower. A carrier spreads over the cell if its mean weight on the outer half of the atoms is over 60% of that on all. A charge that is only such a carrier isn't counted, and a method that doesn't hold a charge has no value for its levels. A defect that is positive at mid-gap acts as a donor, and one that is negative as an acceptor, while a neutral one may still be a deep trap. There two charges are given where a level lies within 0.1 eV, and a neutral defect's spread carrier counts as given up. The screening length is 2π times the in-plane polarisability. One-electron levels are Kohn–Sham eigenvalues above that method's valence band, aligned by the far atoms with no charge correction. They're among the ten bands on either side of the last filled one, less those that spread over the cell. Without spin or spin–orbit coupling each holds two electrons. HSE06's solid reservoirs have r²SCAN+rVV10's cells, which are scaled to its own minimum unless they hold layers, chains or molecules. In a limit that is rich in one of the host's elements, the monolayer sets the other's, and no further compound is considered. A method in which the monolayer is unstable against its elements has no such limits. Heights count from the bent sheet, and nearest atoms are in Å from the defect's middle, with z along the normal. Moments are Hirshfeld's. A small v is a vacancy.", "notes": ["HSE06 suits metals poorly, so its formation energies that rest on metallic Rh are less sure, though the levels don't rest on that. In HSE06, r²SCAN+rVV10 and rev-vdW-DF2 that metal has a cohesion of about 4.4, 5.8 and 6.1 eV an atom.", "Rh_Mo(+1) is counted, in r²SCAN+rVV10 and the runs that start from it, with a net spin of 2 μB.", "Rh_Mo(+1) has another spin within 0.05 eV in HSE06, so its spin is undecided.", "Rh_Mo(0) has opposed moments in HSE06, which favours them, so it may be a broken-symmetry stand-in for the true spin state. Its largest moment is 0.6 μB there, and 0.3 in r²SCAN+rVV10.", "Rh_Mo(-1) has opposed moments in HSE06, which favours them, so it may be a broken-symmetry stand-in for the true spin state. Its largest moment is 0.6 μB there, and 0.0 in r²SCAN+rVV10.", "Rh_Mo(-2) has opposed moments in HSE06, which favours them, so it may be a broken-symmetry stand-in for the true spin state. Its largest moment is 0.6 μB there, and 0.4 in r²SCAN+rVV10.", "In the screened hybrid the charge +2 is stable over less than 0.15 eV, which is within the method's error."], "host_values": {"lattice_constants_Å": {"HSE06": [3.281], "r²SCAN+rVV10": [3.304], "rev-vdW-DF2": [3.304]}, "bonds_in_HSE06_Å": {"Mo–Se": [2.51]}, "band_gap_eV": {"HSE06": 1.98, "screened hybrid": 2.44, "r²SCAN+rVV10": 1.57, "rev-vdW-DF2": 1.49, "r²SCAN+rVV10 with spin–orbit coupling": 1.46, "G₀W₀ from r²SCAN, on HSE06's structure": 2.18}, "valence_band_from_the_vacuum_eV": {"HSE06": -5.72, "screened hybrid": -5.99, "r²SCAN+rVV10": -5.58, "rev-vdW-DF2": -5.53, "r²SCAN+rVV10 with spin–orbit coupling": -5.48}, "static_screening_length_in_r²SCAN+rVV10_Å": 49.5, "carriers_trapped_by_the_perfect_sheet": {"about": "In the same cells and methods, the sheet with no defect was searched for a pair of holes or of electrons that traps itself, from joined atoms and broken bonds, and in HSE06 for a single carrier, from a few distortions. A positive depth means that they are lower trapped than in the band, and a negative one that the state is metastable. No barrier to trapping was calculated, and none of this was checked against a measurement.", "states": [{"carriers": "an electron", "structure_in_HSE06": "No bond is made or broken. The largest moment is 0.53 μB, on Mo.", "transition": "(0/-1)", "below_the_conduction_band_eV": {"HSE06": -0.29, "screened hybrid": -0.07}}]}, "formation_energy_eV_per_formula_unit": {"HSE06": -2.31, "r²SCAN+rVV10": -2.05, "rev-vdW-DF2": -1.85}}, "formation_energy_when_neutral_eV": {"from fcc Rh and bcc Mo": {"HSE06": 2.82, "r²SCAN+rVV10": 3.03, "rev-vdW-DF2": 2.93}, "on the two limits": "They are lower bounds, since a guest's own compounds with the host's elements may form first, which can raise them by several eV.", "Mo-rich, with Rh from fcc Rh": {"HSE06": 2.82, "r²SCAN+rVV10": 3.03, "rev-vdW-DF2": 2.93}, "Se-rich, with Rh from fcc Rh": {"HSE06": 0.51, "r²SCAN+rVV10": 0.98, "rev-vdW-DF2": 1.08}}, "charge_with_the_Fermi_level_at_mid_gap": {"HSE06": "0", "screened hybrid": "0", "r²SCAN+rVV10": "0", "rev-vdW-DF2": "0"}, "charges_stable_within_the_gap": {"HSE06": [1, 0, -1], "screened hybrid": [2, 1, 0, -1]}, "charge_transition_levels": [{"transition": "(+2/+1)", "caution": "Some of these results are doubtful; see the notes after them.", "from_the_vacuum_eV": {"HSE06": -5.94, "screened hybrid": -5.9, "r²SCAN+rVV10": -5.93, "rev-vdW-DF2": -5.89, "r²SCAN+rVV10 with spin–orbit coupling": -5.93}, "above_the_valence_band_eV": {"HSE06": -0.21, "screened hybrid": 0.08, "r²SCAN+rVV10": -0.35, "rev-vdW-DF2": -0.36, "r²SCAN+rVV10 with spin–orbit coupling": -0.45}, "below_the_conduction_band_eV": {"HSE06": 2.19, "screened hybrid": 2.35, "r²SCAN+rVV10": 1.92, "rev-vdW-DF2": 1.85, "r²SCAN+rVV10 with spin–orbit coupling": 1.91}, "notes_on_the_results": {"caution": ["At the charge +1, r²SCAN+rVV10 has another shape or spin than HSE06, and rev-vdW-DF2 starts from that."]}}, {"transition": "(+1/0)", "caution": "Some of these results are doubtful; see the notes after them.", "from_the_vacuum_eV": {"HSE06": -5.07, "screened hybrid": -5.07, "r²SCAN+rVV10": -5.1, "rev-vdW-DF2": -5.19, "r²SCAN+rVV10 with spin–orbit coupling": -5.09}, "above_the_valence_band_eV": {"HSE06": 0.65, "screened hybrid": 0.91, "r²SCAN+rVV10": 0.48, "rev-vdW-DF2": 0.34, "r²SCAN+rVV10 with spin–orbit coupling": 0.39}, "below_the_conduction_band_eV": {"HSE06": 1.33, "screened hybrid": 1.52, "r²SCAN+rVV10": 1.09, "rev-vdW-DF2": 1.15, "r²SCAN+rVV10 with spin–orbit coupling": 1.08}, "notes_on_the_results": {"caution": ["At the charge +1, r²SCAN+rVV10 has another shape or spin than HSE06, and rev-vdW-DF2 starts from that."]}}, {"transition": "(0/-1)", "from_the_vacuum_eV": {"HSE06": -4.23, "screened hybrid": -4.17, "r²SCAN+rVV10": -4.21, "rev-vdW-DF2": -4.25, "r²SCAN+rVV10 with spin–orbit coupling": -4.21}, "above_the_valence_band_eV": {"HSE06": 1.5, "screened hybrid": 1.81, "r²SCAN+rVV10": 1.37, "rev-vdW-DF2": 1.28, "r²SCAN+rVV10 with spin–orbit coupling": 1.27}, "below_the_conduction_band_eV": {"HSE06": 0.48, "screened hybrid": 0.62, "r²SCAN+rVV10": 0.2, "rev-vdW-DF2": 0.21, "r²SCAN+rVV10 with spin–orbit coupling": 0.19}}, {"transition": "(-1/-2)", "from_the_vacuum_eV": {"HSE06": -3.35, "screened hybrid": -3.43, "r²SCAN+rVV10": -3.49, "rev-vdW-DF2": -3.44, "r²SCAN+rVV10 with spin–orbit coupling": -3.5}, "above_the_valence_band_eV": {"HSE06": 2.38, "screened hybrid": 2.55, "r²SCAN+rVV10": 2.09, "rev-vdW-DF2": 2.09, "r²SCAN+rVV10 with spin–orbit coupling": 1.99}, "below_the_conduction_band_eV": {"HSE06": -0.4, "screened hybrid": -0.12, "r²SCAN+rVV10": -0.52, "rev-vdW-DF2": -0.6, "r²SCAN+rVV10 with spin–orbit coupling": -0.52}, "notes_on_the_results": {"caution": ["In HSE06 and the screened hybrid the perfect sheet's own level for trapped electrons is deeper than this one or within 0.2 eV of it, so in this step the defect holds them little better, if at all."]}}], "agreement_of_the_methods": "HSE06, r²SCAN+rVV10 and rev-vdW-DF2 agree on the sign of the formation energy from the elements, and span 0.21 eV, or 7% of the largest. HSE06, screened hybrid, r²SCAN+rVV10 and rev-vdW-DF2 agree on its charge at mid-gap. From the vacuum, the 4 functionals' (+2/+1) levels span 0.05 eV, or 3% of HSE06's gap. From the vacuum, the 4 functionals' (+1/0) levels span 0.12 eV, or 6% of HSE06's gap. From the vacuum, the 4 functionals' (0/-1) levels span 0.08 eV, or 4% of HSE06's gap. From the vacuum, the 4 functionals' (-1/-2) levels span 0.14 eV, or 7% of HSE06's gap.", "states": [{"charge": 2, "method": "HSE06", "net_spin_μB": 1, "structure": "One Rh lies 0.20 Å sideways from a site of Mo, with 6 Se at 2.44 (×2) and 2.51 (×4) Å and 6 Mo at 3.15 (×2), 3.28 (×2) and 3.54 (×2) Å.", "largest_moments_μB": ["Mo 0.45", "Mo 0.44", "Rh 0.08"], "Bader_charges_e": ["Rh +0.07"], "one_electron_levels_in_the_gap_eV": {"HSE06": ["1.11: up, empty, 56% on Mo, 31% on Se, 13% on Rh", "1.24: up, empty, 48% on Mo, 38% on Se, 14% on Rh", "1.55: up, empty, 65% on Se, 27% on Rh, 8% on Mo", "1.81: up, empty, 79% on Mo, 20% on Se", "1.85: up, empty, 60% on Se, 30% on Rh, 11% on Mo", "1.09: down, empty, 54% on Mo, 34% on Se, 12% on Rh", "1.16: down, empty, 65% on Mo, 27% on Se, 8% on Rh", "1.33: down, empty, 44% on Mo, 40% on Se, 16% on Rh", "1.60: down, empty, 65% on Se, 26% on Rh, 9% on Mo", "1.89: down, empty, 60% on Se, 29% on Rh, 11% on Mo"], "r²SCAN+rVV10 with spin–orbit coupling": ["0.01: filled", "0.60 (×2): empty", "0.65: empty", "0.72: empty", "0.78: empty", "0.91: empty", "0.96: empty", "1.19: empty", "1.23: empty", "1.29: empty"]}, "charge_correction_eV": 2.86, "nearest_atoms": ["Rh 0.00 0.00 0.00", "Se -0.21 1.93 1.58", "Se -0.21 1.93 -1.58", "Se -1.78 -0.78 1.58", "Se -1.78 -0.78 -1.58", "Se 1.55 -0.90 1.66", "Se 1.55 -0.90 -1.66", "Mo 1.51 -2.76 0.00", "Mo 3.15 0.07 0.00", "Mo 1.46 2.94 0.00", "Mo -1.81 -2.73 0.00", "Mo -1.89 2.99 0.00", "Mo -3.54 0.14 0.00"]}, {"charge": 1, "method": "HSE06", "net_spin_μB": 0, "structure": "One Rh lies 0.31 Å sideways from a site of Mo, with 6 Se at 2.42 (×2) and 2.51 (×4) Å and 4 Mo at 3.07 (×2) and 3.26 (×2) Å.", "Bader_charges_e": ["Rh +0.07"], "one_electron_levels_in_the_gap_eV": {"HSE06": ["0.32: filled, 65% on Mo, 30% on Se, 5% on Rh", "1.26: empty, 56% on Mo, 31% on Se, 14% on Rh", "1.58: empty, 43% on Mo, 41% on Se, 16% on Rh", "1.70: empty, 66% on Se, 24% on Rh, 9% on Mo"], "r²SCAN+rVV10 with spin–orbit coupling": ["0.27: filled", "0.31: filled", "0.89 (×3): empty", "1.02: empty", "1.13: empty", "1.24: empty", "1.33: empty", "1.42: empty"]}, "charge_correction_eV": 0.73, "nearest_atoms": ["Rh 0.00 0.00 0.01", "Se -1.85 -0.67 -1.55", "Se -0.34 1.94 -1.55", "Se -1.85 -0.67 1.56", "Se -0.35 1.94 1.56", "Se 1.51 -0.87 1.68", "Se 1.51 -0.87 -1.67", "Mo 1.44 -2.71 0.00", "Mo 3.07 0.10 0.00", "Mo 1.34 2.97 0.00", "Mo -1.90 -2.65 0.01", "Mo -2.05 3.02 0.00", "Mo -3.65 0.27 0.00"], "next_states_found": [{"higher_by_eV": {"HSE06": 0.02}, "net_spin_μB": 2, "structure": "One Rh lies 0.19 Å sideways from a site of Mo, with 6 Se at 2.46 (×4) and 2.51 (×2) Å and 6 Mo at 3.14 (×2), 3.38 (×2) and 3.50 (×2) Å."}, {"higher_by_eV": {"HSE06": 0.04}, "net_spin_μB": 0, "structure": "One Rh lies 0.20 Å sideways from a site of Mo, with 6 Se at 2.46 (×4) and 2.51 (×2) Å and 6 Mo at 3.13 (×2), 3.38 (×2) and 3.50 (×2) Å. Its moments are opposed (a broken-symmetry state), so this isn't a true gap between multiplets."}]}, {"charge": 0, "method": "HSE06", "net_spin_μB": 1, "structure": "One Rh lies 0.30 Å sideways from a site of Mo, with 6 Se at 2.43 (×2), 2.48 (×2) and 2.51 (×2) Å and 4 Mo at 3.03, 3.17, 3.21 and 3.44 Å.", "largest_moments_μB": ["Mo 0.57", "Mo -0.32", "Mo 0.29", "Mo 0.15", "Rh 0.14", "Mo 0.08", "Se 0.07"], "Bader_charges_e": ["Rh +0.12"], "one_electron_levels_in_the_gap_eV": {"HSE06": ["0.46: up, filled, 61% on Mo, 32% on Se, 6% on Rh", "0.61: up, filled, 56% on Mo, 32% on Se, 12% on Rh", "1.68: up, empty, 44% on Mo, 40% on Se, 16% on Rh", "1.97: up, empty, 64% on Se, 26% on Rh, 10% on Mo", "0.47: down, filled, 63% on Mo, 31% on Se, 6% on Rh", "1.60: down, empty, 57% on Mo, 31% on Se, 12% on Rh", "1.77: down, empty, 45% on Mo, 39% on Se, 16% on Rh"], "r²SCAN+rVV10 with spin–orbit coupling": ["0.48 (×2): filled", "0.64: filled", "1.09: empty", "1.14: empty", "1.25: empty", "1.35 (×2): empty"]}, "nearest_atoms": ["Rh 0.00 0.00 0.00", "Se 1.83 -0.79 1.53", "Se 1.82 -0.79 -1.53", "Se 0.35 1.89 1.56", "Se 0.35 1.89 -1.56", "Se -1.47 -0.97 -1.68", "Se -1.47 -0.97 1.68", "Mo -3.03 0.02 0.00", "Mo -1.41 -2.83 0.00", "Mo -1.33 2.92 0.00", "Mo 1.97 -2.82 0.00", "Mo 3.66 0.14 0.00", "Mo 2.06 2.96 0.00"], "next_states_found": [{"higher_by_eV": {"HSE06": 0.15}, "net_spin_μB": 3, "structure": "One Rh lies on a site of Mo, with 6 Se at 2.48 Å and 6 Mo at 3.35 Å."}, {"higher_by_eV": {"HSE06": 0.23}, "net_spin_μB": 1, "structure": "One Rh lies on a site of Mo, with 6 Se at 2.48 Å and 6 Mo at 3.35 (×4) and 3.36 (×2) Å. Its moments are opposed (a broken-symmetry state), so this isn't a true gap between multiplets."}]}, {"charge": -1, "method": "HSE06", "net_spin_μB": 0, "structure": "One Rh lies 0.30 Å sideways from a site of Mo, with 6 Se at 2.45 (×4) and 2.52 (×2) Å and 4 Mo at 3.05 (×2) and 3.47 (×2) Å.", "largest_moments_μB": ["Mo -0.58", "Mo 0.58", "Mo 0.55", "Mo -0.55", "Mo 0.05", "Mo -0.05"], "Bader_charges_e": ["Rh +0.14"], "one_electron_levels_in_the_gap_eV": {"HSE06": ["0.62: up, filled, 61% on Mo, 31% on Se, 9% on Rh", "0.68: up, filled, 55% on Mo, 35% on Se, 10% on Rh", "1.87: up, empty, 49% on Mo, 37% on Se, 14% on Rh", "0.62: down, filled, 61% on Mo, 31% on Se, 9% on Rh", "0.68: down, filled, 55% on Mo, 35% on Se, 10% on Rh", "1.87: down, empty, 49% on Mo, 37% on Se, 14% on Rh"], "r²SCAN+rVV10 with spin–orbit coupling": ["0.74 (×2): filled", "0.77 (×2): filled", "1.37 (×2): empty", "1.46 (×2): empty"]}, "charge_correction_eV": 0.71, "nearest_atoms": ["Rh 0.00 0.00 0.00", "Se 0.00 2.02 1.50", "Se 0.00 2.02 -1.50", "Se 1.73 -0.63 1.62", "Se 1.73 -0.63 -1.62", "Se -1.73 -0.63 1.62", "Se -1.73 -0.63 -1.62", "Mo 1.69 -2.54 0.00", "Mo -1.69 -2.54 0.00", "Mo -1.70 3.21 0.00", "Mo 1.70 3.21 0.00", "Mo 3.46 0.31 0.00", "Mo -3.46 0.31 0.00", "Se 0.00 -3.45 1.64", "Se 0.00 -3.45 -1.64"], "next_states_found": [{"higher_by_eV": {"HSE06": 0.15}, "net_spin_μB": 0, "structure": "One Rh lies 0.25 Å along the normal and 0.56 Å sideways from a site of Mo, with 5 Se at 2.38 (×2), 2.43, 2.47 and 2.52 Å and 3 Mo at 2.85, 2.98 and 3.10 Å. From it, that site's other neighbours are 1 Se at 3.44 Å."}, {"higher_by_eV": {"HSE06": 0.18}, "net_spin_μB": 0, "structure": "One Rh lies 0.26 Å along the normal and 0.58 Å sideways from a site of Mo, with 5 Se at 2.40 (×2), 2.45 (×2) and 2.53 Å and 4 Mo at 2.87 (×2) and 3.42 (×2) Å. From it, that site's other neighbours are 1 Se at 3.48 Å. Its moments are opposed (a broken-symmetry state), so this isn't a true gap between multiplets."}]}, {"charge": -2, "method": "HSE06", "net_spin_μB": 1, "structure": "One Rh lies 0.27 Å along the normal and 0.63 Å sideways from a site of Mo, with 5 Se at 2.39, 2.42 (×2), 2.43 and 2.54 Å and 3 Mo at 2.82, 2.86 and 3.36 Å. From it, that site's other neighbours are 1 Se at 3.51 Å.", "largest_moments_μB": ["Mo 0.59", "Mo -0.58", "Mo 0.42", "Mo 0.29", "Rh 0.14", "Mo 0.08", "Se 0.07"], "Bader_charges_e": ["Rh +0.11"], "one_electron_levels_in_the_gap_eV": {"HSE06": ["0.63: up, filled, 66% on Se, 29% on Mo, 5% on Rh", "0.73: up, filled, 47% on Mo, 45% on Se, 8% on Rh", "0.85: up, filled, 52% on Mo, 36% on Se, 12% on Rh", "0.07: down, filled, 62% on Mo, 29% on Se, 9% on Rh", "0.70: down, filled, 70% on Se, 22% on Mo, 8% on Rh", "0.79: down, filled, 56% on Mo, 39% on Se, 5% on Rh", "1.80: down, empty, 62% on Mo, 30% on Se, 9% on Rh"], "r²SCAN+rVV10 with spin–orbit coupling": ["0.07: filled", "0.59: filled", "0.65: filled", "0.69: filled", "0.82: filled", "0.89: filled", "1.26: empty"]}, "charge_correction_eV": 2.93, "nearest_atoms": ["Rh 0.00 0.00 0.30", "Se -2.06 -1.07 1.32", "Se -0.63 1.57 -1.44", "Se 1.26 -1.33 1.84", "Se -0.63 1.79 1.77", "Se 1.09 -1.21 -1.50", "Mo 2.79 -0.32 0.12", "Se -2.42 -1.29 -1.90", "Mo 1.03 2.67 0.11", "Mo -2.26 -3.11 -0.14", "Mo 1.13 -3.16 0.05", "Mo -3.96 -0.27 -0.14", "Mo -2.30 2.72 0.04", "Se 2.71 1.65 1.72", "Se 2.67 1.62 -1.52"], "next_states_found": [{"higher_by_eV": {"HSE06": 0.1}, "net_spin_μB": 1, "structure": "One Rh lies 0.53 Å sideways from a site of Mo, with 6 Se at 2.43 (×4), 2.76 and 2.78 Å and 4 Mo at 2.89 (×2) and 3.49 (×2) Å. Its moments are opposed (a broken-symmetry state), so this isn't a true gap between multiplets."}, {"higher_by_eV": {"HSE06": 0.17}, "net_spin_μB": 1, "structure": "One Rh lies 0.27 Å along the normal and 0.62 Å sideways from a site of Mo, with 5 Se at 2.39, 2.42 (×2), 2.43 and 2.55 Å and 4 Mo at 2.83, 2.86, 3.42 and 3.53 Å. From it, that site's other neighbours are 1 Se at 3.54 Å. Its moments are opposed (a broken-symmetry state), so this isn't a true gap between multiplets."}]}], "lowest_neutral_shapes_of_the_search": [{"method": "r²SCAN+rVV10, roughly, in the small cell", "above_the_lowest_eV": 0.0, "net_spin_μB": 1, "structure": "One Rh lies 0.28 Å sideways from a site of Mo, with 6 Se at 2.44 (×2) and 2.50 (×4) Å and 4 Mo at 3.10 (×2), 3.34 and 3.37 Å."}, {"method": "r²SCAN+rVV10, roughly, in the small cell", "above_the_lowest_eV": 0.14, "net_spin_μB": 3, "structure": "One Rh lies on a site of Mo, with 6 Se at 2.50 Å and 6 Mo at 3.36 (×4) and 3.38 (×2) Å."}, {"method": "r²SCAN+rVV10, roughly, in the small cell", "above_the_lowest_eV": 0.21, "net_spin_μB": 1, "structure": "One Rh lies 0.09 Å along the normal and 0.38 Å sideways from a site of Mo, with 6 Se at 2.41 (×2), 2.48, 2.53 (×2) and 2.89 Å and 4 Mo at 2.99, 3.11, 3.17 and 3.45 Å."}, {"method": "r²SCAN+rVV10, roughly, in the small cell", "above_the_lowest_eV": 0.21, "net_spin_μB": 3, "structure": "One Rh lies 0.10 Å along the normal and 0.30 Å sideways from a site of Mo, with 6 Se at 2.43 (×2), 2.49 (×2), 2.55 and 2.86 Å and 4 Mo at 3.07 (×2) and 3.39 (×2) Å."}], "run_times": ["r²SCAN+rVV10 single point in our DFT code (48 atoms): 16 s on 4 vCPUs (AMD EPYC).", "r²SCAN+rVV10 rough relaxations of the search, up to eight in turn, in our DFT code, 22 runs (48 atoms): 62 to 4,036 s each on 4 vCPUs (AMD EPYC, Intel Xeon).", "relaxations with a learned potential, and not DFT (48 atoms): 8 s on one shared H100.", "relaxations with the learned potential PET-MAD, and not DFT (48 atoms): 108 s on 16 vCPUs (AMD EPYC).", "r²SCAN+rVV10 single point in our DFT code, 7 runs (108 atoms): 37 to 236 s each on 16 vCPUs (AMD EPYC, Intel Xeon).", "r²SCAN+rVV10 relaxation in our DFT code, 19 runs (108 atoms): 121 to 1,024 s each on 16 vCPUs (AMD EPYC, Intel Xeon).", "HSE06 single point in our DFT code (108 atoms): 18 s on one H200.", "HSE06 relaxation in our DFT code, 25 runs (108 atoms): 14 to 52 s each on one H100.", "HSE06 search for a lower electronic state in our DFT code, 7 runs (108 atoms): 44 to 179 s each on one H100.", "r²SCAN+rVV10 search for a lower electronic state in our DFT code, 8 runs (108 atoms): 317 to 1,561 s each on 16 vCPUs (AMD EPYC, Intel Xeon).", "screened hybrid single point in our DFT code (108 atoms): 23 s on one H200.", "screened hybrid single point with a search for a lower electronic state in our DFT code, 5 runs (108 atoms): 48 to 160 s each on one H100.", "rev-vdW-DF2 single point in our DFT code (108 atoms): 30 s on 16 vCPUs (AMD EPYC).", "rev-vdW-DF2 relaxation with a search for a lower electronic state in our DFT code, 5 runs (108 atoms): 104 to 425 s each on 16 vCPUs (AMD EPYC, AMD EPYC 9755, Intel Xeon).", "r²SCAN+rVV10 spin–orbit single point in our DFT code (108 atoms): 14 s on one H200.", "r²SCAN+rVV10 spin–orbit single point with a search for a lower electronic state in our DFT code, 5 runs (108 atoms): 24 to 68 s each on one H100."]}